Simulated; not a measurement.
{"formula": "Ni7RhPt2", "space_group": "P-1", "property": "magnetic ground state among collinear orders", "method": {"name": "r²SCAN", "program": "dft", "known_error": "On metals of V to Ni other than oxides and halides in our tests, it told rightly whether a magnet has a net moment or is an antiferromagnet in 82 of 96, made strong magnets' net moments 14% too large on average, and gave moments to 13 of 22 that have no magnetic order. Its competing phases and elements may have used any of our builds. Put on one zero, their energies agreed within 0.13 meV per atom in nine of ten, but about one magnetic run in fifty ended in another state."}, "notes": ["The moments are spins alone, and a site's is that within a sphere whose radius is about 0.4 of its atom's shortest bond.", "A label such as Ni1 counts that element's sites, in the structure's order.", "The values with spin–orbit coupling rest on a further run, with no atom moved and the spins started along c. All the others leave it out.", "Moments that are too large can reverse the polarisation's sign, as they do in iron.", "In our tests r²SCAN made most magnetic metals' net moments too large, a few by over half. A weak moment can be several times too large, and even a large one may not be real."], "caution": "Some of these results are doubtful; see the notes after them.", "structure": {"cell": {"a": 4.426, "b": 4.499, "c": 6.8, "alpha": 103.05, "beta": 108.51, "gamma": 99.57}, "sites": [["Ni", "1a", 0, 0, 0], ["Ni", "2i", 0.1953, 0.5877, 0.1924], ["Ni", "2i", 0.4001, 0.2042, 0.3966], ["Ni", "2i", 0.4014, 0.703, 0.9016], ["Rh", "1g", 0, 0.5, 0.5], ["Pt", "2i", 0.212, 0.1083, 0.7119]], "relaxed_in": "r²SCAN", "starting_structure": "a calculated one from the Alexandria database"}, "values": {"magnetic_order": "ferromagnetic", "kind_of_order_is_decided_in_this_method": true, "net_moment_μB_per_formula_unit": 6.71, "magnetisation_T": 0.65, "site_moments_μB": {"Ni1": 0.92, "Ni2": 0.94, "Ni3": 0.91, "Ni4": 0.77, "Rh": 0.57, "Pt": 0.28}, "spin_polarisation_at_fermi_level_percent": -65, "with_spin_orbit": {"sizes_of_spin_moments_μB": {"Ni": {"from": 0.76, "to": 0.93}, "Rh": 0.56, "Pt": 0.27}, "net_spin_moment_μB_per_formula_unit": 6.64}, "without_it_on_the_same_k_points": {"sizes_of_spin_moments_μB": {"Ni": {"from": 0.78, "to": 0.94}, "Rh": 0.57, "Pt": 0.28}, "net_spin_moment_μB_per_formula_unit": 6.72}, "list_of_orders": [{"order": "parallel spins", "energy_meV_per_magnetic_atom": 0}, {"order": "spins opposed in all of the Ni2–Ni2 pairs at 2.49 Å, none of the Ni1–Ni2 pairs at 2.53 Å, none of the Ni3–Ni4 pairs at 2.54 Å and none of the Ni1–Ni4 pairs at 2.56 Å", "energy_meV_per_magnetic_atom": 58}, {"order": "spins opposed in none of the Ni2–Ni2 pairs at 2.49 Å, none of the Ni1–Ni2 pairs at 2.53 Å, all of the Ni3–Ni4 pairs at 2.54 Å and half of the Ni1–Ni4 pairs at 2.56 Å (0.4 to 0.9 μB on Ni and 0.1 μB on Rh)", "energy_meV_per_magnetic_atom": 79}]}, "ground_state": {"method": "r²SCAN", "program": "dft", "energy_above_hull_meV_per_atom": 23}, "notes_on_the_results": {"notes": ["By their coarse meshes of k-points, the list's energies can be several meV off.", "The polarisation is averaged over about 0.1 eV, and is negative since it favours the minority spin.", "This is the lowest state found from 43 collinear starts. The list's distances and energies, per Ni or Rh atom, are from rougher runs with fewer k-points, on the structure relaxed from parallel spins. With the two compared states relaxed and with the full k-points, the best other state lies 56 meV per Ni or Rh atom higher. The list leaves out further states, from +87 up."]}}